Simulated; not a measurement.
{"formula": "CdZnGe2As4", "space_group": "I-4", "property": "quasiparticle band gap", "method": {"name": "G₀W₀ from r²SCAN, without phonons or spin–orbit coupling, but for the values that name the coupling", "program": "dft", "known_error": "In our tests on 44 semiconductors without heavy atoms, none an oxide, G₀W₀ from r²SCAN missed the measured band gap by 0.15 eV on average, and was more often too wide."}, "notes": ["For the gap with spin–orbit coupling, each band edge is moved as the coupling moves it in r²SCAN.", "The DFT code gives the quasiparticle levels, and our own scripts extrapolate them in plane waves and k-points and interpolate them onto a denser mesh of k-points."], "structure": {"cell": {"a": 5.818, "c": 11.29}, "sites": [["Cd", "2a", 0, 0, 0], ["Zn", "2c", 0, 0.5, 0.25], ["Ge", "2b", 0, 0, 0.5], ["Ge", "2d", 0, 0.5, 0.75], ["As", "8g", 0.2352, 0.2386, 0.6298]], "relaxed_in": "r²SCAN", "starting_structure": "a calculated one from the Open Quantum Materials Database"}, "values": {"band_gap_eV": 0.63, "gap_type": "direct", "valence_top_at": "Γ", "conduction_bottom_at": "Γ", "least_direct_gap_eV": 0.63, "numerical_error_eV": 0.06, "quasiparticle_weight_at_valence_top": 0.74, "quasiparticle_weight_at_conduction_bottom": 0.75, "gap_between_the_same_states_in_r²SCAN_eV": 0.32, "gap_between_the_same_states_with_bare_exchange_eV": 5.1, "band_gap_with_spin_orbit_eV": 0.55, "least_direct_gap_with_spin_orbit_eV": 0.55}, "ground_state": {"method": "r²SCAN", "program": "dft", "energy_above_hull_meV_per_atom": 10, "band_gap_eV": 0.32, "magnetic_order": "none"}, "notes_on_the_results": {"notes": ["On 64 k-points, with the screening and the empty bands cut off at 100 eV, G₀W₀'s gap is an unconverged 0.72 eV. Extrapolating the mesh, from 32 and 64 points, changes that by +0.03 eV. Extrapolating the basis, by runs with harder PAW files and cutoffs of up to 260 eV on a coarser mesh, and by a remainder that is fitted to higher cutoffs in small cells, changes it by −0.13 eV. The numerical error is about ±0.06 eV, mostly from the basis.", "With the coupling, r²SCAN's least direct gap is 0.25 eV. Its bands are taken not to be inverted, since the states on the gap's two sides don't exchange their weights on the elements."]}, "run_times": {"this_property": ["G₀W₀@r²SCAN quasiparticle energies with their ground state, 4 runs (8 atoms): from 10 s (4 k-points, 494 bands, 100 eV screening cutoff) to 36 s (32 k-points, 494 bands, 100 eV screening cutoff) on 4 vCPUs (AMD EPYC), summing to 96 s.", "G₀W₀@r²SCAN quasiparticle energies with their ground state, 2 runs (8 atoms): 26 s (4×4×4 k-mesh, 494 bands, 100 eV screening cutoff) and 31 s (4 k-points, 1,883 bands, 260 eV screening cutoff) on 16 vCPUs (AMD EPYC).", "r²SCAN single point with band energies (8 atoms, 128 k-points, bands at 11 k-points): 11 s on 4 vCPUs (AMD EPYC).", "r²SCAN+SOC single point with band energies, 2 runs (8 atoms, 75 k-points): 12 s (bands at 7 k-points) and 20 s (with a search for the band edges over many further k-points) on 16 vCPUs (AMD EPYC).", "r²SCAN single point with band energies (8 atoms, 75 k-points, bands at 7 k-points): 11 s on 4 vCPUs (AMD EPYC).", "Together these used 32 vCPU-minutes."]}}